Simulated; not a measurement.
{"material": "amorphous Zr₀.₇La₀.₃O₁.₈₅ on In₂AsP", "family": "amorphous insulators on silicon, germanium and other cubic channels", "design": {"channel": "In2AsP", "host": "Zr", "guest": "La", "share": 0.3, "nitrogen": 0}, "what": "one periodic stack of amorphous Zr₀.₇La₀.₃O₁.₈₅ and In₂AsP(001), with two interfaces", "formula": "In48La14Zr33As20O99P20", "method": "A stack is periodic, with two abrupt interfaces on In₂AsP(001), and has no native oxide, interlayer, hydrogen or fixed charge. Both of the channel's faces end in In. The insulator has just enough extra anions to take the electrons of the faces' cut bonds. The channel is an unstrained, ordered cell of eight atoms, and not a random alloy. The insulator was melted and quenched between the faces by the learned potential PET-MAD, with every mass set to 25 u, under restraints that keep the channel whole, its back bonds free of anions, the anions apart and the film unpolarised. Then r²SCAN relaxed it for up to about eight steps at one k-point, with the channel's inner planes held, and lined up the two sides by the potentials at their atoms. The insulator's edges are medians over 6 cells of the glass alone, which PET-MAD quenched and r²SCAN relaxed. They are from PBE0 with 1/ε∞ of exact exchange, in one snapshot of PET-MAD's zero-point and 300 K vibrations. The channel's edges are HSE06's at r²SCAN's lattice, with the valence edge raised as spin–orbit coupling raises r²SCAN's. The code is our DFT code, but for the channel's lattice and spin–orbit shift and the glass's ε∞, which are VASP's.", "check_against_measurements": {"summary": "This method failed its check, against internal photoemission from one group on 12 channels and photoemission from seven groups on silicon. Between channels, a change in the insulator's conduction edge over the channel's valence edge was 0.68 eV off (root mean square), where 0.5 was allowed and predicting no change gives 0.70. A change of insulator was 0.69 eV off for electrons, against 0.64, and 0.87 for holes, against 0.92. Without silica, both were about twice as far off as predicting no change. Against internal photoemission, the conduction edges of insulators other than silica lay 0.5 eV too low on silicon, on average, and 0.5 eV too high on germanium. Barriers for holes were 0.7 eV too high on average, and Al₂O₃'s and HfO₂'s on silicon 0.9 to 2.3 eV too high. Nine of the alloy channels weren't compared, SiGe among them. The channel's gap, which the barrier for electrons subtracts, is unchecked, as are the density, the permittivity and the bonds.", "properties": {}}, "caveats": ["The potential feels no long-range field, and it sets where the ions near the interface end up, and so the interface's dipole. Melting eight pairs again in r²SCAN moved their mean barriers by up to 0.7 eV, and the standard errors leave that out.", "A stack has a gap if r²SCAN gives it over 0.3 eV at its one k-point. The others are averaged in, and the mean is unsound if they are the majority.", "By our own rule, a cell is partly crystallised if its cations' strongest Bragg peak is over half a perfect crystal's. Glassy ones have 0.15 to 0.4 of it, and some lie between.", "The hybrid's gaps of these glasses can miss those of real films by about 2 eV either way. Silica's is 9.9 eV against a measured 8.9 (Afanas'ev and Stesmans, 2000)."], "this_stack": {"electron_barrier_ev": 2.862, "hole_barrier_ev": 2.128, "r2scan_gap_at_one_k_point_ev": 1.499}, "mean_of_all_stacks": {"electron_barrier_ev": 2.724, "hole_barrier_ev": 2.262, "percent_with_a_gap": 100.0}, "partly_crystallised": false, "strongest_bragg_peak_of_the_cations": 0.244, "mean_atom_of_the_channel_faces": {"bonds_to_insulator_anions": 2.188, "bonds_to_insulator_cations": 0.062, "bonds_along_the_face": 0.0, "share_with_under_four_bonds": 0.062}, "largest_force_left_ev_angstrom": 0.058, "quench_ps": 14.1, "structure_from_learned_potential": {"lattice_angstrom": [[12.012, 0.0, 0.0], [0.0, 12.012, 0.0], [0.0, 0.0, 31.636]], "sites_fractional": [["In", 0.0384, 0.0413, 0.4733], ["In", 0.2445, 0.261, 0.4756], ["In", 0.9665, 0.4747, 0.4767], ["In", 0.2684, 0.8077, 0.476], ["In", 0.5148, 0.0221, 0.4726], ["In", 0.739, 0.2558, 0.4682], ["In", 0.5293, 0.5036, 0.4767], ["In", 0.7575, 0.7677, 0.4862], ["P", 0.1159, 0.3792, 0.4288], ["As", 0.3803, 0.1447, 0.4264], ["P", 0.1263, 0.8906, 0.425], ["As", 0.3732, 0.6321, 0.4374], ["P", 0.6261, 0.3847, 0.4215], ["As", 0.8793, 0.1294, 0.4274], ["P", 0.634, 0.8815, 0.4312], ["As", 0.8758, 0.6372, 0.4328], ["In", 0.0063, 0.2532, 0.3783], ["In", 0.254, 0.0102, 0.3789], ["In", 0.0067, 0.7521, 0.381], ["In", 0.2469, 0.5066, 0.383], ["In", 0.5089, 0.2566, 0.3768], ["In", 0.7481, 1.0, 0.38], ["In", 0.5061, 0.7517, 0.3835], ["In", 0.755, 0.5124, 0.3797], ["P", 0.125, 0.125, 0.3322], ["As", 0.375, 0.375, 0.3322], ["P", 0.125, 0.625, 0.3322], ["As", 0.375, 0.875, 0.3322], ["P", 0.625, 0.125, 0.3322], ["As", 0.875, 0.375, 0.3322], ["P", 0.625, 0.625, 0.3322], ["As", 0.875, 0.875, 0.3322], ["In", 0.004, 0.0, 0.2848], ["In", 0.246, 0.25, 0.2848], ["In", 0.004, 0.5, 0.2848], ["In", 0.246, 0.75, 0.2848], ["In", 0.504, 0.0, 0.2848], ["In", 0.746, 0.25, 0.2848], ["In", 0.504, 0.5, 0.2848], ["In", 0.746, 0.75, 0.2848], ["P", 0.125, 0.375, 0.2373], ["As", 0.375, 0.125, 0.2373], ["P", 0.125, 0.875, 0.2373], ["As", 0.375, 0.625, 0.2373], ["P", 0.625, 0.375, 0.2373], ["As", 0.875, 0.125, 0.2373], ["P", 0.625, 0.875, 0.2373], ["As", 0.875, 0.625, 0.2373], ["In", 0.004, 0.25, 0.1898], ["In", 0.246, 0.0, 0.1898], ["In", 0.004, 0.75, 0.1898], ["In", 0.246, 0.5, 0.1898], ["In", 0.504, 0.25, 0.1898], ["In", 0.746, 0.0, 0.1898], ["In", 0.504, 0.75, 0.1898], ["In", 0.746, 0.5, 0.1898], ["P", 0.125, 0.125, 0.1424], ["As", 0.375, 0.375, 0.1424], ["P", 0.125, 0.625, 0.1424], ["As", 0.375, 0.875, 0.1424], ["P", 0.625, 0.125, 0.1424], ["As", 0.875, 0.375, 0.1424], ["P", 0.625, 0.625, 0.1424], ["As", 0.875, 0.875, 0.1424], ["In", 0.0112, 0.9966, 0.0955], ["In", 0.2472, 0.244, 0.0935], ["In", 0.0069, 0.4937, 0.0911], ["In", 0.2528, 0.741, 0.096], ["In", 0.5052, 0.9986, 0.0961], ["In", 0.7526, 0.2501, 0.0929], ["In", 0.5133, 0.4922, 0.0952], ["In", 0.7555, 0.7367, 0.0966], ["P", 0.1295, 0.3546, 0.0397], ["As", 0.3644, 0.0998, 0.0439], ["P", 0.1393, 0.8703, 0.0493], ["As", 0.386, 0.6176, 0.0501], ["P", 0.6308, 0.3716, 0.0418], ["As", 0.8878, 0.1239, 0.0467], ["P", 0.6314, 0.8685, 0.0536], ["As", 0.8584, 0.6017, 0.0426], ["In", 0.0375, 0.1879, 0.9899], ["In", 0.2625, 0.9589, 0.9862], ["In", 0.9745, 0.7693, 0.0205], ["In", 0.2781, 0.4733, 0.0035], ["In", 0.4875, 0.2427, 0.0061], ["In", 0.7596, 0.9812, 0.0076], ["In", 0.5061, 0.7601, 0.0045], ["In", 0.6937, 0.4935, 0.9752], ["O", 0.3507, 0.0093, 0.9294], ["La", 0.4117, 0.4676, 0.6266], ["Zr", 0.489, 0.8917, 0.8157], ["Zr", 0.6252, 0.6636, 0.563], ["O", 0.7017, 0.6291, 0.8768], ["O", 0.8173, 0.2947, 0.716], ["O", 0.548, 0.8738, 0.9515], ["Zr", 0.1952, 0.275, 0.6739], ["Zr", 0.8377, 0.3985, 0.5663], ["O", 0.8135, 0.5039, 0.7926], ["O", 0.6642, 0.1065, 0.8791], ["O", 0.8424, 0.0661, 0.8145], ["O", 0.4548, 0.6113, 0.6789], ["O", 0.805, 0.8703, 0.7399], ["Zr", 0.9367, 0.3801, 0.9221], ["Zr", 0.0142, 0.8948, 0.5594], ["La", 0.9135, 0.909, 0.6732], ["O", 0.0677, 0.0317, 0.7906], ["O", 0.0245, 0.2328, 0.9275], ["La", 0.6877, 0.2053, 0.6637], ["O", 0.7001, 0.3028, 0.7881], ["O", 0.2907, 0.1345, 0.6557], ["Zr", 0.1789, 0.4715, 0.8969], ["O", 0.3209, 0.382, 0.6828], ["O", 0.1475, 0.0314, 0.5862], ["O", 0.8977, 0.8926, 0.9842], ["Zr", 0.522, 0.0167, 0.9175], ["O", 0.9772, 0.0465, 0.5341], ["Zr", 0.6562, 0.9439, 0.7283], ["Zr", 0.9736, 0.6277, 0.7382], ["O", 0.4039, 0.3739, 0.9757], ["Zr", 0.8336, 0.1872, 0.765], ["O", 0.6535, 0.8211, 0.5375], ["La", 0.2318, 0.4815, 0.7402], ["O", 0.5939, 0.8939, 0.873], ["Zr", 0.0931, 0.0799, 0.7286], ["La", 0.7739, 0.5933, 0.6529], ["O", 0.683, 0.1125, 0.7392], ["O", 0.5151, 0.737, 0.796], ["O", 0.1031, 0.0267, 0.9671], ["O", 0.0517, 0.51, 0.7747], ["O", 0.2214, 0.8322, 0.9024], ["O", 0.2256, 0.619, 0.8685], ["O", 0.1707, 0.8672, 0.5286], ["La", 0.6679, 0.4511, 0.8452], ["O", 0.9152, 0.0654, 0.7321], ["O", 0.8761, 0.0343, 0.9026], ["Zr", 0.2684, 0.9855, 0.8703], ["O", 0.9994, 0.4934, 0.5411], ["O", 0.9929, 0.7708, 0.9172], ["O", 0.3994, 0.1343, 0.5533], ["Zr", 0.7131, 0.4402, 0.7394], ["O", 0.1299, 0.6455, 0.7148], ["Zr", 0.5287, 0.6489, 0.7367], ["Zr", 0.9448, 0.3559, 0.6773], ["O", 0.4466, 0.7252, 0.8868], ["La", 0.4026, 0.5907, 0.8277], ["O", 0.667, 0.7549, 0.6185], ["O", 0.2919, 0.4193, 0.8071], ["Zr", 0.6098, 0.7477, 0.9095], ["O", 0.884, 0.2144, 0.6386], ["O", 0.099, 0.4312, 0.6815], ["La", 0.583, 0.1504, 0.8068], ["O", 0.4404, 0.0298, 0.8564], ["O", 0.8255, 0.2884, 0.9577], ["O", 0.0447, 0.2356, 0.7042], ["La", 0.462, 0.777, 0.6437], ["O", 0.6343, 0.374, 0.9265], ["O", 0.8918, 0.8166, 0.5305], ["O", 0.0611, 0.3802, 0.8654], ["O", 0.7362, 0.5439, 0.5797], ["O", 0.9103, 0.4497, 0.6234], ["O", 0.3036, 0.8779, 0.8204], ["Zr", 0.8581, 0.6636, 0.9011], ["O", 0.7691, 0.8166, 0.9079], ["O", 0.6166, 0.1535, 0.5017], ["O", 0.2596, 0.7932, 0.6642], ["O", 0.8391, 0.5331, 0.9408], ["O", 0.0686, 0.0465, 0.6621], ["O", 0.4755, 0.2818, 0.6111], ["Zr", 0.6999, 0.2096, 0.9299], ["O", 0.4117, 0.2021, 0.7776], ["O", 0.6522, 0.9508, 0.8013], ["O", 0.6364, 0.6245, 0.4999], ["O", 0.4919, 0.4935, 0.8799], ["La", 0.1161, 0.65, 0.6419], ["O", 0.4843, 0.277, 0.8548], ["O", 0.0125, 0.7526, 0.7797], ["O", 0.8402, 0.3706, 0.8692], ["Zr", 0.3136, 0.7127, 0.924], ["O", 0.0742, 0.8355, 0.6184], ["O", 0.8907, 0.8582, 0.8369], ["O", 0.3539, 0.9578, 0.607], ["O", 0.513, 0.3896, 0.5261], ["Zr", 0.4579, 0.3586, 0.9136], ["O", 0.826, 0.3831, 0.5002], ["Zr", 0.4326, 0.1166, 0.6203], ["Zr", 0.3305, 0.2697, 0.8289], ["La", 0.2253, 0.8045, 0.7424], ["La", 0.0211, 0.153, 0.8539], ["O", 0.2537, 0.9824, 0.7125], ["Zr", 0.9343, 0.9231, 0.7786], ["Zr", 0.9505, 0.4374, 0.8187], ["O", 0.954, 0.2763, 0.7962], ["O", 0.2303, 0.193, 0.733], ["Zr", 0.2789, 0.0169, 0.543], ["O", 0.1213, 0.2635, 0.6159], ["O", 0.2957, 0.3507, 0.8916], ["O", 0.8739, 0.4963, 0.71], ["O", 0.969, 0.2799, 0.5613], ["O", 0.9357, 0.6964, 0.6775], ["O", 0.5168, 0.1943, 0.9389], ["O", 0.0908, 0.9758, 0.877], ["Zr", 0.9891, 0.9388, 0.9299], ["O", 0.3441, 0.6362, 0.7568], ["O", 0.7166, 0.974, 0.6685], ["Zr", 0.5584, 0.2504, 0.5533], ["O", 0.0684, 0.4709, 0.9423], ["O", 0.5956, 0.0931, 0.5992], ["O", 0.2218, 0.3499, 0.5294], ["O", 0.3817, 0.9277, 0.5018], ["O", 0.903, 0.9845, 0.6034], ["O", 0.5662, 0.5083, 0.7766], ["O", 0.2271, 0.1447, 0.848], ["O", 0.2151, 0.5031, 0.6047], ["Zr", 0.1159, 0.3945, 0.5711], ["Zr", 0.2021, 0.9524, 0.6432], ["O", 0.6698, 0.0714, 0.9638], ["O", 0.5494, 0.8101, 0.71], ["O", 0.683, 0.6068, 0.7178], ["O", 0.4994, 0.1091, 0.6816], ["O", 0.4711, 0.9873, 0.7609], ["O", 0.2758, 0.5573, 0.9456], ["O", 0.652, 0.3977, 0.6817], ["Zr", 0.9966, 0.1437, 0.598], ["La", 0.7145, 0.9405, 0.5893], ["Zr", 0.7631, 0.953, 0.8596], ["O", 0.7081, 0.2958, 0.5768], ["Zr", 0.376, 0.1009, 0.7254], ["O", 0.6057, 0.648, 0.9645], ["O", 0.3409, 0.7979, 0.9784], ["O", 0.1903, 0.1052, 0.4985], ["La", 0.0844, 0.7588, 0.8514], ["O", 0.477, 0.6377, 0.5888], ["O", 0.9613, 0.5953, 0.8596], ["O", 0.053, 0.9006, 0.7252]]}, "structure_after_r2scan": {"lattice_angstrom": [[12.012, 0.0, 0.0], [0.0, 12.012, 0.0], [0.0, 0.0, 31.636]], "sites_fractional": [["In", 0.0361, 0.0387, 0.4727], ["In", 0.2426, 0.2597, 0.4758], ["In", 0.9626, 0.4727, 0.4768], ["In", 0.2652, 0.8053, 0.4766], ["In", 0.5123, 0.0169, 0.4739], ["In", 0.7355, 0.2533, 0.4695], ["In", 0.5293, 0.5011, 0.4762], ["In", 0.7535, 0.7664, 0.4859], ["P", 0.1136, 0.3783, 0.429], ["As", 0.3801, 0.1431, 0.4278], ["P", 0.1257, 0.8889, 0.4246], ["As", 0.3717, 0.6311, 0.438], ["P", 0.6263, 0.3821, 0.4212], ["As", 0.8765, 0.1292, 0.428], ["P", 0.6321, 0.8805, 0.4308], ["As", 0.8748, 0.6367, 0.433], ["In", 0.0043, 0.2518, 0.3788], ["In", 0.2541, 0.0104, 0.3796], ["In", 0.0057, 0.7506, 0.381], ["In", 0.2463, 0.5056, 0.3835], ["In", 0.5072, 0.2542, 0.3773], ["In", 0.7473, 0.0, 0.3802], ["In", 0.5043, 0.7502, 0.384], ["In", 0.7554, 0.5116, 0.3802], ["P", 0.125, 0.125, 0.3322], ["As", 0.375, 0.375, 0.3322], ["P", 0.125, 0.625, 0.3322], ["As", 0.375, 0.875, 0.3322], ["P", 0.625, 0.125, 0.3322], ["As", 0.875, 0.375, 0.3322], ["P", 0.625, 0.625, 0.3322], ["As", 0.875, 0.875, 0.3322], ["In", 0.004, 0.0, 0.2848], ["In", 0.246, 0.25, 0.2848], ["In", 0.004, 0.5, 0.2848], ["In", 0.246, 0.75, 0.2848], ["In", 0.504, 0.0, 0.2848], ["In", 0.746, 0.25, 0.2848], ["In", 0.504, 0.5, 0.2848], ["In", 0.746, 0.75, 0.2848], ["P", 0.125, 0.375, 0.2373], ["As", 0.375, 0.125, 0.2373], ["P", 0.125, 0.875, 0.2373], ["As", 0.375, 0.625, 0.2373], ["P", 0.625, 0.375, 0.2373], ["As", 0.875, 0.125, 0.2373], ["P", 0.625, 0.875, 0.2373], ["As", 0.875, 0.625, 0.2373], ["In", 0.004, 0.25, 0.1898], ["In", 0.246, 0.0, 0.1898], ["In", 0.004, 0.75, 0.1898], ["In", 0.246, 0.5, 0.1898], ["In", 0.504, 0.25, 0.1898], ["In", 0.746, 0.0, 0.1898], ["In", 0.504, 0.75, 0.1898], ["In", 0.746, 0.5, 0.1898], ["P", 0.125, 0.125, 0.1424], ["As", 0.375, 0.375, 0.1424], ["P", 0.125, 0.625, 0.1424], ["As", 0.375, 0.875, 0.1424], ["P", 0.625, 0.125, 0.1424], ["As", 0.875, 0.375, 0.1424], ["P", 0.625, 0.625, 0.1424], ["As", 0.875, 0.875, 0.1424], ["In", 0.009, 0.9974, 0.0947], ["In", 0.2465, 0.2439, 0.0925], ["In", 0.0049, 0.4948, 0.0902], ["In", 0.2507, 0.7422, 0.0955], ["In", 0.5033, 0.0002, 0.0955], ["In", 0.7518, 0.2508, 0.0921], ["In", 0.5116, 0.4929, 0.0943], ["In", 0.7552, 0.7363, 0.0958], ["P", 0.1243, 0.353, 0.0395], ["As", 0.3604, 0.0975, 0.0431], ["P", 0.1346, 0.8695, 0.0482], ["As", 0.3823, 0.6179, 0.0495], ["P", 0.6276, 0.3712, 0.0412], ["As", 0.8824, 0.1212, 0.0461], ["P", 0.6267, 0.8667, 0.0537], ["As", 0.8546, 0.5995, 0.0412], ["In", 0.0272, 0.1873, 0.9883], ["In", 0.2538, 0.9576, 0.9847], ["In", 0.97, 0.7681, 0.0185], ["In", 0.2737, 0.4722, 0.0036], ["In", 0.4844, 0.2406, 0.0054], ["In", 0.751, 0.98, 0.0068], ["In", 0.4992, 0.7621, 0.0035], ["In", 0.6838, 0.4925, 0.9744], ["O", 0.3413, 0.0097, 0.929], ["La", 0.4066, 0.4655, 0.6272], ["Zr", 0.4792, 0.891, 0.8155], ["Zr", 0.6193, 0.6629, 0.5624], ["O", 0.6926, 0.6267, 0.8773], ["O", 0.8074, 0.2945, 0.7153], ["O", 0.5406, 0.8746, 0.9511], ["Zr", 0.186, 0.2739, 0.6738], ["Zr", 0.8307, 0.398, 0.5661], ["O", 0.8021, 0.5012, 0.7926], ["O", 0.6538, 0.1047, 0.8784], ["O", 0.832, 0.0655, 0.8136], ["O", 0.4484, 0.6092, 0.6787], ["O", 0.7966, 0.8695, 0.7397], ["Zr", 0.9283, 0.379, 0.9214], ["Zr", 0.0094, 0.8946, 0.5587], ["La", 0.9061, 0.908, 0.6725], ["O", 0.0589, 0.0313, 0.7897], ["O", 0.0187, 0.2326, 0.9263], ["La", 0.6785, 0.2064, 0.6627], ["O", 0.6901, 0.3013, 0.7871], ["O", 0.2833, 0.1335, 0.6551], ["Zr", 0.1714, 0.4687, 0.8967], ["O", 0.3119, 0.381, 0.6828], ["O", 0.142, 0.0291, 0.5855], ["O", 0.889, 0.8914, 0.9839], ["Zr", 0.5127, 0.0168, 0.917], ["O", 0.9743, 0.0455, 0.5329], ["Zr", 0.6482, 0.9426, 0.7274], ["Zr", 0.9653, 0.6287, 0.7376], ["O", 0.3991, 0.3728, 0.9763], ["Zr", 0.8236, 0.1863, 0.7641], ["O", 0.6483, 0.821, 0.5366], ["La", 0.2228, 0.4803, 0.7403], ["O", 0.5842, 0.8925, 0.8723], ["Zr", 0.0835, 0.0792, 0.7278], ["La", 0.7639, 0.5915, 0.6529], ["O", 0.6744, 0.1111, 0.7382], ["O", 0.5047, 0.7363, 0.7955], ["O", 0.0922, 0.0258, 0.9671], ["O", 0.0403, 0.5088, 0.7742], ["O", 0.2121, 0.8329, 0.9034], ["O", 0.2163, 0.6186, 0.869], ["O", 0.1675, 0.8665, 0.5283], ["La", 0.6577, 0.4484, 0.8446], ["O", 0.9065, 0.0648, 0.7313], ["O", 0.8655, 0.0358, 0.9022], ["Zr", 0.2584, 0.9836, 0.8699], ["O", 0.9937, 0.4911, 0.5411], ["O", 0.9823, 0.7703, 0.9176], ["O", 0.3948, 0.1317, 0.5525], ["Zr", 0.7038, 0.4399, 0.7391], ["O", 0.1215, 0.645, 0.7149], ["Zr", 0.5203, 0.6481, 0.7368], ["Zr", 0.9361, 0.356, 0.6769], ["O", 0.4364, 0.724, 0.8871], ["La", 0.3915, 0.5911, 0.8277], ["O", 0.6599, 0.7527, 0.6174], ["O", 0.2811, 0.4173, 0.8078], ["Zr", 0.6009, 0.7467, 0.9088], ["O", 0.8758, 0.2138, 0.638], ["O", 0.0902, 0.4305, 0.6813], ["La", 0.5735, 0.1491, 0.8059], ["O", 0.4299, 0.0275, 0.8561], ["O", 0.8197, 0.2841, 0.9573], ["O", 0.035, 0.2352, 0.7035], ["La", 0.4546, 0.7753, 0.643], ["O", 0.6264, 0.3722, 0.9266], ["O", 0.8884, 0.8142, 0.5296], ["O", 0.0519, 0.3809, 0.8648], ["O", 0.7284, 0.5418, 0.579], ["O", 0.9014, 0.4493, 0.6233], ["O", 0.2927, 0.8742, 0.8203], ["Zr", 0.8486, 0.6622, 0.9016], ["O", 0.7595, 0.8162, 0.9071], ["O", 0.6134, 0.1492, 0.5021], ["O", 0.2534, 0.7933, 0.6636], ["O", 0.8302, 0.5304, 0.9409], ["O", 0.0612, 0.0465, 0.6611], ["O", 0.4698, 0.2805, 0.6107], ["Zr", 0.6933, 0.2081, 0.929], ["O", 0.4011, 0.2008, 0.7773], ["O", 0.6419, 0.9494, 0.8006], ["O", 0.6342, 0.624, 0.499], ["O", 0.4819, 0.493, 0.8802], ["La", 0.1094, 0.6493, 0.6419], ["O", 0.4765, 0.2769, 0.8545], ["O", 0.0071, 0.7534, 0.7796], ["O", 0.8304, 0.3657, 0.869], ["Zr", 0.3036, 0.7109, 0.9239], ["O", 0.0676, 0.8343, 0.6176], ["O", 0.8825, 0.8593, 0.8365], ["O", 0.3482, 0.9563, 0.6069], ["O", 0.5085, 0.3852, 0.5243], ["Zr", 0.4491, 0.3577, 0.9136], ["O", 0.821, 0.3833, 0.4998], ["Zr", 0.4251, 0.1149, 0.6202], ["Zr", 0.3216, 0.2678, 0.8292], ["La", 0.2171, 0.8044, 0.7429], ["La", 0.0112, 0.1513, 0.8528], ["O", 0.2448, 0.982, 0.7122], ["Zr", 0.926, 0.9221, 0.7779], ["Zr", 0.9404, 0.436, 0.8182], ["O", 0.9433, 0.2752, 0.7957], ["O", 0.2204, 0.1924, 0.7322], ["Zr", 0.2728, 0.015, 0.5424], ["O", 0.1143, 0.2618, 0.6156], ["O", 0.287, 0.346, 0.8923], ["O", 0.8662, 0.4962, 0.7101], ["O", 0.9621, 0.2787, 0.5613], ["O", 0.9261, 0.6957, 0.6771], ["O", 0.5084, 0.1936, 0.9386], ["O", 0.0803, 0.9736, 0.8765], ["Zr", 0.9785, 0.9399, 0.9293], ["O", 0.3344, 0.6354, 0.7566], ["O", 0.7087, 0.9708, 0.6677], ["Zr", 0.5512, 0.2472, 0.5527], ["O", 0.0599, 0.4692, 0.9418], ["O", 0.5886, 0.0927, 0.5992], ["O", 0.2166, 0.3461, 0.5299], ["O", 0.3784, 0.9244, 0.5021], ["O", 0.8962, 0.9838, 0.6017], ["O", 0.556, 0.5068, 0.7761], ["O", 0.2175, 0.1427, 0.8478], ["O", 0.206, 0.5033, 0.6045], ["Zr", 0.11, 0.3928, 0.5708], ["Zr", 0.1957, 0.9516, 0.6428], ["O", 0.6604, 0.0728, 0.9642], ["O", 0.5409, 0.809, 0.7094], ["O", 0.6756, 0.6065, 0.7185], ["O", 0.4912, 0.106, 0.6812], ["O", 0.4608, 0.9859, 0.7605], ["O", 0.2683, 0.5538, 0.9456], ["O", 0.6444, 0.4011, 0.6802], ["Zr", 0.9892, 0.1427, 0.5979], ["La", 0.707, 0.941, 0.5891], ["Zr", 0.7532, 0.9528, 0.8585], ["O", 0.7017, 0.294, 0.5751], ["Zr", 0.3672, 0.1002, 0.7251], ["O", 0.5978, 0.6489, 0.964], ["O", 0.3331, 0.7962, 0.9781], ["O", 0.188, 0.1027, 0.4972], ["La", 0.0742, 0.7579, 0.8516], ["O", 0.4715, 0.6348, 0.5882], ["O", 0.9494, 0.5937, 0.8596], ["O", 0.0439, 0.9, 0.7242]]}, "definitions": "The barrier for holes is the channel's valence edge less the insulator's, and that for electrons is the insulator's conduction edge less the channel's. By our own rule, the glass's valence edge passes over one filled level for every 20 anions, which in oxides usually puts it 0.2 to 0.7 eV under the highest, and with nitrogen can put it further. Its conduction edge passes over up to as many empty levels that are spread over fewer than ten atoms.", "run_times": ["r²SCAN and HSE06 on the channel's crystal in our DFT code (8 atoms): 118 s on 16 vCPUs (AMD EPYC).", "melt, quench and vibrations of the glass with PET-MAD, 6 runs (97 atoms): 1,274 to 2,112 s each on 4 vCPUs (AMD EPYC, Intel Xeon).", "r²SCAN relaxation of the glass in our DFT code, 6 runs (97 atoms): 145 to 419 s each on 16 vCPUs (AMD EPYC).", "levels of the glass in our DFT code, once with HSE06 and twice with dielectric-dependent PBE0, 6 runs (97 atoms): 240 to 477 s each on 16 vCPUs (AMD EPYC, Intel Xeon).", "melt and quench of the insulator on the channel with PET-MAD, 10 runs (234 atoms): 1,081 to 1,976 s each on 16 vCPUs (AMD EPYC).", "r²SCAN relaxation of the stack in our DFT code, 10 runs (234 atoms): 307 to 572 s each on 16 vCPUs (AMD EPYC, Intel Xeon)."]}